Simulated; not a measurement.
{"property": "migration barrier of a dopant or an impurity", "host": "CdTe", "host_structure": "zinc-blende", "guest": "Ar", "defect": "interstitial Ar", "charge": 0, "unpaired_electrons": 0, "choice_of_charge": "Only this charge was tried. It needn't be the stable one at a given Fermi level.", "definition": "The highest point of the lowest path that was found on which the guest can travel without end in at least one direction, counted from the defect's lowest form (a form is a relaxed local minimum), at a fixed charge and spin. As for diffusion in equilibrium, the path needn't pass through that form, though a guest that starts there has to get out of it first. The guest may take a host atom's site while that atom stays beside it (within 3.3 Å for the lowest form, unless the path has a lower one, and about 4.7 Å on the way, or 0.3 Å more in the larger cell). It leaves out the energy to form the defect, and any trapping at others.", "method": "Plane-wave PAW DFT in our DFT code, on the host's r²SCAN lattice, with the supercell fixed and all atoms free. Forms were relaxed from many starts and joined by climbing-image elastic bands, in r²SCAN at 420 eV, in 64 sites with 2×2×2 k-points. The search then went on from its low forms and hops in 128 sites with one mean-value k-point. In all it took 42 relaxations and 16 bands in r²SCAN. r²SCAN's barrier is from single points on the deciding structures, at 520 eV with 2×2×2 k-points. HSE06's adds to each of those the change from r²SCAN to HSE06 in the 64-site cell, where both relaxed the forms and the bands. HSE06 had no search of its own. The barrier has no spin polarisation. Single points at 420 eV, with the searches' k-points, then tested the lowest form and the highest saddle against r²SCAN's triplet and, if that lay under 2.5 eV above, against a start with opposite spins. Warnings about magnetism can come from those. There is no zero-point, thermal, spin–orbit or added dispersion term.", "known_errors": "Against measured barriers of interstitials, r²SCAN missed 13 in covalent semiconductors, mostly silicon, by 0.11 eV on average (at worst 0.75 too low); 5 of H, Li and He in TiO₂, SnO₂ and In₂O₃ by 0.42 eV on average (at worst 1.15 too low); and 10 loosely measured ones, most in nitrides, by 0.43 eV on average (at worst 1.15 too low). HSE06 did about as well. None was of a halogen or in HfO₂, ZrO₂ or Al₂O₃, and a measured barrier can include trapping or be along a harder direction. The search can miss a lower form or path. A second one, with other random starts and twice the effort, moved 3 of 97 barriers by over 0.1 eV. VASP, on the same structures, came within 0.02 eV of 18 r²SCAN barriers of closed-shell defects in hosts with a gap, on average, and 0.11 at worst.", "migration_barrier_eV": {"r2SCAN": 0.92, "HSE06": 0.85}, "r2SCAN_barrier_is_for_travel": "in all three dimensions", "directions": {"about": "These are r²SCAN's as relaxed, and those by extent count from form A. Directions and planes are in the conventional cell, and stand for their equivalents, which together may span more dimensions than one path does. All but the lowest had a lighter search, and so are upper bounds.", "r2SCAN_barriers_by_extent_of_travel_eV": {"in all three dimensions": 0.92}}, "path": {"about": "Structures and energies here are r²SCAN's as relaxed, before the final single points, and energies count from form A. A letter stands for all of a form's copies by symmetry, and a hop may be taken either way. Up to five of the lowest forms are listed, with those on the path. Other atoms than those named may lie well off their sites.", "forms": {"A": {"r2SCAN_energy_eV": 0.0, "is": "Ar between the sites. Nearest to the guest are 4 Cd at 2.99 to 3.00 Å and 6 Te at 3.36 Å."}, "B": {"r2SCAN_energy_eV": 0.56, "is": "Ar between the sites. Nearest to the guest are 4 Te at 3.08 to 3.09 Å and 6 Cd at 3.29 Å."}}, "hops": [{"hop": 1, "between": ["A", "A"], "largest_moves": "Ar by 4.6 Å", "r2SCAN_energies_along_it_eV": [0.0, 0.41, 0.81, 0.92, 0.81, 0.42, 0.0], "is_the_highest": true}], "a_sequence_of_hops_that_repeats": [1], "at_the_highest_saddle": "Nearest to the guest are 1 Cd at 2.85 Å, 2 Te at 3.23 to 3.29 Å and 2 Cd at 3.46 to 3.48 Å."}, "r2SCAN_as_relaxed_by_sites_in_the_supercell_eV": {"64": 0.91, "128": 0.93, "64, for the larger cell's form and saddle": 0.91}, "structures": {"about": "The cells are the host's r²SCAN ones. The atoms are those within 4.5 Å of the guest, in Å from it, as r²SCAN relaxed them. The saddle needn't lie beside the lowest form.", "space_group": "F-43m (216)", "conventional_cell_ang": [[6.557, 0.0, 0.0], [0.0, 6.557, 0.0], [0.0, 0.0, 6.557]], "supercell_ang": [[0.0, 13.115, 13.115], [13.115, 0.0, 13.115], [13.115, 13.115, 0.0]], "lowest_form": ["Ar 0.00 0.00 0.00", "Cd 1.73 1.72 -1.73", "Cd -1.73 1.73 1.73", "Cd 1.74 -1.73 1.73", "Cd -1.73 -1.74 -1.73", "Te 0.00 -3.36 0.00", "Te 0.00 0.00 -3.36", "Te 0.00 3.36 0.00", "Te 3.36 0.00 0.00", "Te -3.36 0.00 0.00", "Te 0.00 0.00 3.36"], "highest_saddle": ["Ar 0.00 0.00 0.00", "Cd -1.02 1.05 -2.44", "Te 2.26 -2.25 0.53", "Te -2.30 2.32 -0.32", "Cd -0.20 -3.12 1.49", "Cd 3.14 0.22 1.48", "Te -1.92 -1.32 2.92", "Te 1.34 1.94 2.91", "Cd -3.59 0.35 1.33", "Cd -0.33 3.62 1.33", "Te -1.95 -1.33 -3.53", "Te 1.36 1.97 -3.54"]}, "warnings_in_any_run_including_those_set_aside": {"cutoff_below_recommended": "The cutoff of 420 eV is below the recommended 510 eV.", "neb_end_point": "The last end point is roughly 0.007 eV above its minimum, with a residual force of 0.0376 eV/Å, so the barrier from this end point is underestimated.", "lost_moment": "An atom or the cell lost its initial magnetic moment."}, "run_times": ["a first look at one charge, with several r²SCAN relaxations side by side, in our DFT code (65 atoms): 1,373 s on 16 vCPUs (AMD EPYC).", "a stretch of the search, which is many r²SCAN relaxations and elastic bands, in our DFT code, 3 runs (65 to 129 atoms): 2,928 to 6,263 s each on 16 vCPUs (AMD EPYC).", "r²SCAN single point, in our DFT code, 2 runs (65 atoms): 129 to 141 s each on 16 vCPUs (AMD EPYC).", "r²SCAN single point, at the higher cutoff and on the finer mesh, in our DFT code, 3 runs (129 atoms): 369 to 548 s each on 16 vCPUs (AMD EPYC).", "relaxations in r²SCAN and then in HSE06, in our DFT code (65 atoms): 1,063 s on 16 vCPUs (AMD EPYC).", "elastic bands in r²SCAN and then in HSE06, with their ends' relaxations, in our DFT code, 2 runs (65 atoms): 1,645 to 1,824 s each on 32 vCPUs (AMD EPYC).", "HSE06 single point, in our DFT code (65 atoms): 881 s on 16 vCPUs (AMD EPYC).", "r²SCAN single points that test a closed shell against spin-polarised states, in our DFT code (129 atoms): 774 s on 16 vCPUs (AMD EPYC).", "r²SCAN and HSE06 single points that test a closed shell against spin-polarised states, in our DFT code, 2 runs (65 atoms): 6,527 to 6,728 s each on 16 vCPUs (AMD EPYC)."]}